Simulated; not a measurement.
{"formula": "CaRuRh2Ga4", "space_group": "R-3m", "property": "relaxed structure and formation energy", "method": {"name": "r²SCAN", "program": "dft", "known_error": "On alloys and other crystals with few anions or none in our tests, it missed measured formation enthalpies by 0.05 eV per atom and volumes by 1.5% on average. Its competing phases and elements may have used any of our builds. Put on one zero, their energies agreed within 0.13 meV per atom in nine of ten, but about one magnetic run in fifty ended in another state."}, "notes": ["A learned potential took the relaxation's first steps, and DFT finished it. No distortion of lower symmetry was looked for, except any that an order of spins or orbitals brings, so the crystal may be unstable against one.", "The hull is built from a list of measured and predicted phases of these elements, in the same method. Most of those were relaxed by a learned potential and then loosely by DFT, which in a few left the potential's cell as it was.", "In our tests the cohesive energies of 22 transition metals missed by 0.4 eV per atom on average, and a compound carries its elements' errors in proportion.", "The states at the Fermi level are averaged over about 0.1 eV.", "A label such as Ga1 counts that element's sites, in the structure's order.", "The formation energy is relative to fcc Ca, hcp Ru, fcc Rh and α-Ga.", "Our list of phases has no other structure of this formula, so none was compared."], "structure": {"cell": {"a": 4.172, "c": 26.767}, "sites": [["Ca", "3a", 0, 0, 0], ["Ru", "3b", 0, 0, 0.5], ["Rh", "6c", 0, 0, 0.2361], ["Ga", "6c", 0, 0, 0.1337], ["Ga", "6c", 0, 0, 0.4054]], "relaxed_in": "r²SCAN", "before_relaxation": {"source": "a calculated one from the Alexandria database", "space_group": "R-3m", "cell": {"a": 4.221, "c": 26.681}, "sites": [["Ca", "3a", 0, 0, 0], ["Ru", "3b", 0, 0, 0.5], ["Rh", "6c", 0, 0, 0.2373], ["Ga", "6c", 0, 0, 0.1333], ["Ga", "6c", 0, 0, 0.4038]]}}, "values": {"formation_energy_eV_per_atom": -0.602, "energy_above_hull_meV_per_atom": 46, "cohesive_energy_eV_per_atom": 4.43, "band_gap_eV": 0.0, "states_at_fermi_level_per_eV_per_atom": 0.27, "unenhanced_sommerfeld_coefficient_mJ_per_K2_per_mol_of_atoms": 0.65, "density_g_per_cm3": 7.73, "volume_Å3_per_atom": 16.81, "magnetic_order": "none", "dimensions_of_bonding": 3, "is_polar": false, "nearest_neighbours_Å": {"Rh–Ga": 2.5, "Ru–Ga": 2.53, "Ca–Ga": 3.09}, "neighbours": {"Ca": "6 Ga at 3.09 Å and 6 Rh at 3.55 Å", "Ru": "8 Ga (2 at 2.53 and 6 at 2.57 Å) and 6 Rh at 3.04 Å", "Rh": "7 Ga (3 at 2.50, 3 at 2.60 and 1 at 2.74 Å), 3 Ru at 3.04 Å and 3 Ca at 3.55 Å", "Ga1": "3 Ru at 2.57 Å, 4 Rh (3 at 2.60 and 1 at 2.74 Å) and 6 Ga (3 at 2.92 and 3 at 2.98 Å)", "Ga2": "3 Rh at 2.50 Å, 1 Ru at 2.53 Å, 3 Ga at 2.92 Å and 3 Ca at 3.09 Å"}, "lowest_mixture_of_other_formulas": [{"formula": "CaRhGa2", "space_group": "Pnma", "share_of_atoms": 0.5, "formation_energy_eV_per_atom": -0.718, "structure_is_from": "OQMD"}, {"formula": "RuRhGa2", "space_group": "Fm-3m", "share_of_atoms": 0.5, "formation_energy_eV_per_atom": -0.578, "structure_is_from": "the Materials Project"}], "energy_above_that_mixture_meV_per_atom": 46}, "notes_on_the_results": {"notes": ["No lower state came from starting with parallel or opposed spins."]}, "run_times": {"relaxation_and_ground_state": ["The learned potential PET-MAD, first guess at the structure, which DFT may not use (8 atoms): 10 s on 4 vCPUs (Intel Xeon).", "r²SCAN single point, 7 runs (8 atoms): from 9 s (100 k-points, spin-polarised) to 17 s (722 k-points) on 4 vCPUs (AMD EPYC), summing to 83 s.", "r²SCAN single point, 3 runs (16 atoms, spin-polarised, light settings): from 11 s (169 k-points) to 22 s (196 k-points) on 16 vCPUs (AMD EPYC), summing to 53 s.", "r²SCAN relaxation (8 atoms, 338 k-points, 5 steps): 9 s on 16 vCPUs (AMD EPYC).", "r²SCAN single point with band energies (8 atoms, 392 k-points, bands at 208 k-points): 11 s on 16 vCPUs (AMD EPYC).", "Together these used 26 vCPU-minutes."]}}